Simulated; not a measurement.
{"formula": "Zn3SeS2", "space_group": "Cc", "property": "point defect", "of": {"defect": "N on S's site", "site": ["S", "4a", 0.3857, 0.2524, 0.6301]}, "method": {"name": "r²SCAN supercell at one k-point, searched from several starting structures in PBEsol, corrected for its size, and set against HSE06's band edges", "program": "VASP 6.6.1, with our DFT code for the band edges and the permittivity, and pydefect 0.10.1 for the correction", "known_error": "Twenty-four acceptors' levels were 0.26 eV from measured ones on average, and mostly too deep; formation energies were 0.5 eV off for Schottky and Frenkel pairs, nearly all in halides, and a like calculation of neutral oxygen vacancies was 0.8 eV off."}, "notes": ["N₂ is taken as no richer than at 1000 K and 1 bar, and all else is at 0 K.", "The remaining notes are on the crystal's structure and ground state.", "The gap in r²SCAN is typically 20 to 30% too narrow, by our tests."], "caution": "Some of these results are doubtful; see the notes after them.", "structure": {"cell": {"a": 6.712, "b": 11.63, "c": 6.71, "beta": 109.46}, "sites": [["Zn", "4a", 0, 0.0828, 0], ["Zn", "4a", 0.0152, 0.2437, 0.5009], ["Zn", "4a", 0.0183, 0.4102, 0.0132], ["Se", "4a", 0.386, 0.0848, 0.1288], ["S", "4a", 0.3857, 0.2524, 0.6301], ["S", "4a", 0.3865, 0.417, 0.1297]], "relaxed_in": "r²SCAN", "starting_structure": "a calculated one from the Alexandria database"}, "values": {"host_band_gap_eV": 2.98, "stable_charges": [0, -1], "transition_levels": [{"charges": "0/-1", "above_valence_band_eV": 0.1, "below_conduction_band_eV": 2.89, "kind": "shallow acceptor"}], "formation_energy_with_fermi_level_at_valence_band_top_eV": {"+1": 3.31, "0": 2.88, "-1": 2.98}, "formation_energy_with_fermi_level_in_mid_gap_eV": 1.49, "growth_for_these_energies": {"favours_the_defect": "most", "chemical_potentials_from_elements_at_0_K_eV": {"N": -1.03, "S": -1.96}, "in_equilibrium_with": ["the phases into which the crystal would decompose, in its place", "N₂ gas at 1000 K and 1 bar", "elemental Zn", "solid ZnS from the Materials Project"]}}, "ground_state": {"method": "r²SCAN", "program": "our DFT code", "energy_above_hull_meV_per_atom": 6, "magnetic_order": "none"}, "notes_on_the_results": {"notes": ["Charges from +1 to −1 were calculated, in a supercell of 48 atoms whose images lie 10.3 Å apart. There, at one mean-value k-point, away from Γ, VASP relaxed eleven defect structures with PBEsol, and then, with r²SCAN, the best at each charge that the defect held. A relaxation stops, often at its first step in the second functional, once it is predicted to gain under 4 meV more in the first or 8 meV in the second, and that gain is counted. One that runs out of steps may have up to 50 meV left. The size correction (after Kumagai and Oba) uses a static permittivity of 8.9. Of two sites it is on the one that is lowest at a charge of −1, by 0.00 eV in PBEsol. Its other charges were started only there, and on another site its levels may differ.", "Aligned by the mean electrostatic potential, HSE06's valence-band top lies 0.40 eV below r²SCAN's, and its conduction-band bottom 0.20 eV above r²SCAN's, whose gap is 2.38 eV with the supercell's settings. Unless it is said below, a deep level stays put while those edges move, so its depth changes by that edge's shift.", "The level (0/−1) is shallow: no deeper state of its hole was found by a search that began in PBEsol, and a hydrogen-like model with a calculated band mass of 0.56 free-electron masses binds it by roughly 0.096 eV. No positive state was found to be stable in the gap (though the crossing (+1/−1) lies only 0.16 eV inside the valence band).", "At a charge of −1, it has 4 Zn at 1.96 Å, where S had 4 Zn at 2.34 Å.", "At a charge of +1 it or the atoms near it can rearrange, but the best such structure that was found misses being stable by 0.42 eV where it comes nearest: it has 1 S at 1.83 Å and 3 Zn at 2.00 to 2.06 Å, where S had 4 Zn at 2.34 Å (of which 1 Zn is now 3.97 Å away), and lies 1.1 Å off the site, and one S atom has moved 1.0 Å towards the defect's site.", "These energies put the crystal 6 meV per atom above its competing phases of other formulas, which is within the functional's error, so it is taken as level with them, which narrows the chemical potentials' range or fixes them.", "Only the nearest neighbours are listed, so longer bonds may be left out. HSE06 often makes so wide a gap too narrow, by a few tenths of an eV or, in the widest, by over 2 eV, so levels may lie further from one edge or both than is given, and one just inside the true gap may be missed. The edges' error also passes into the formation energies of charged states, and of those with a shallow or localised carrier."]}, "run_times": {"this_property": ["Our DFT code, r²SCAN single point (12 atoms, 36 k-points): 7 s on 4 vCPUs (Intel Xeon 6975P-C).", "Our DFT code, HSE06 single point with band energies (12 atoms, 36 k-points, bands at 1 k-point): 80 s on 16 vCPUs (AMD EPYC).", "Our DFT code, r²SCAN single point with band energies (12 atoms, 100 k-points, bands at 4 k-points): 27 s on 4 vCPUs (AMD EPYC).", "Our DFT code, r²SCAN DFPT Γ-point phonons, permittivity and Born charges with their ground state (12 atoms, 4×4×4 k-mesh, further k-points of its own for the field's response): 79 s on 16 vCPUs (AMD EPYC).", "pydefect, finite-size charge corrections, 10 runs: 1 to 2 s each on 4 vCPUs, summing to 19 s.", "Its runs, timed or not, include those on the perfect crystal, and any on an element, but not those behind its hull of competing phases."]}}